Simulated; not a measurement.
{"material": "Ti₂N on GaN(0001)", "family": "contacts to nitride semiconductors", "design": {"semiconductor": "GaN", "face": "(0001)", "contact": "Ti2N"}, "name": "Ti₂N on GaN(0001)", "semiconductor": "GaN", "semiconductor_face": "(0001)", "contact": "Ti2N", "contact_structure": "relaxed from COD 1100031", "contact_space_group": "P4_2/mnm", "spin": "none, so any magnetic order is left out", "terminating_element": null, "segregated_element": null, "method": "Periodic cells of alternating semiconductor and contact, each with two interfaces and its own orientation of the contact, which takes the strain. The learned potential PET-MAD chose each cell's endings and arrangement. Our DFT code then relaxed all but the semiconductor's middle in r²SCAN (PAW, 480 eV). A barrier joins r²SCAN's Fermi level to the bulk's HSE06 band edges through the electrostatic potential in that middle, with spin–orbit coupling in the valence edge. It is the named face's, and the interface energy is the mean of that face's and the opposite one's. The interface energy is against the bulk semiconductor and the strained contact, whose strain energy is the learned potential's, at the chemical potentials given, which are in the middle of any range that is left free, and against the pure element for any added atoms. That with no reservoir has each cell at the potentials that favour it least, of those that the two crystals allow. A relaxation has settled once its forces are under 0.12 eV/Å and the next step promises under 0.03 eV, or once they are under 0.35 eV/Å and two steps have gained under 0.03 eV.", "check_against_measurements": {"summary": "This method failed its comparison with measurements on such contacts. Against published electron barriers of 13 contacts on GaN and AlN, it was 1.16 eV off (root mean square), though studies of n-type and p-type layers differ by more than that among themselves. Within one study, the difference between two contacts was 1.00 eV off, which is worse than the 0.42 eV of predicting none. AlGaN₂, BN, most compounds and interface energies are unchecked. That comparison came before the search was made to favour stoichiometric faces, and a rerun of most of its cases was still worse than predicting none. The calculated gaps of GaN and AlN are 3.15 and 5.61 eV, against a measured 3.43 (Liu et al., MRS Proceedings) and 6.02 (Physical Review B 82, 075208, 2010). So these values are this method's, and aren't known to be a real contact's.", "properties": {}}, "notes": ["on this polar face the barrier is rough, as the potential's slope in the semiconductor's middle is followed in a straight line to the face", "every interface is clean and at 0 K; the search lets the outer 3 to 4 Å of each crystal mix, which for a reactive metal can take up most or all of the contact, as that may be only 11 Å thick", "the search is short and can miss the lowest arrangement, and the barriers have no image lowering or band bending", "the k-mesh is shifted to leave out the zone's centre, so states at a band's very edge aren't sampled; a negative barrier means that the Fermi level lies in the band, and its size is rough", "VASP supplied the band edges' small steps from the k-mesh to the true extrema, and the spin–orbit shift", "the search could add or remove outer atoms, so the element that meets the contact needn't be the one that usually ends this face"], "electron_barrier_eV": 1.17, "hole_barrier_eV": 1.98, "hse06_band_gap_eV": 3.15, "interface_energy_J_per_m2": 0.38, "interface_energy_with_no_reservoir_J_per_m2": 0.93, "values_are": "means over the cells", "cells_without_a_result": 0, "barrier_standard_error_eV": 0.56, "barrier_standard_error_is": "from these cells' scatter", "chemical_potentials_against_the_elements_eV": {"Ga": -0.65, "N": -0.65, "Ti": -1.88}, "cells": [{"contact_face": "(111)", "contact_strains_percent": [0.5, -4.8], "area_angstrom2": 61.6, "formula": "Ga56N86Ti48", "electron_barrier_eV": 0.61, "hole_barrier_eV": 2.55, "interface_energy_J_per_m2": 0.43, "rough_electron_barrier_at_the_opposite_face_eV": 0.43, "k_mesh": [6, 2, 1], "largest_force_eV_per_angstrom": 0.112, "relaxation_settled": true, "thickest_mixed_layer_angstrom": 0.4, "contact_atoms": 70, "contact_atoms_over_3.6_angstrom_from_the_semiconductors": 34, "structure_from_the_learned_potential": {"lattice_angstrom": [[0.0, 5.523, 0.0], [-11.159, -2.761, 0.0], [3.958, -0.886, 35.408]], "species": ["Ti", "Ti", "N", "N", "Ti", "N", "N", "N", "Ti", "N", "Ti", "Ti", "Ti", "Ti", "Ti", "Ti", "N", "N", "N", "N", "N", "N", "N", "Ga", "Ga", "Ga", "Ga", "Ga", "Ga", "Ga", "N", "N", "N", "N", "N", "N", "N", "Ga", "Ga", "Ga", "Ga", "Ga", "Ga", "Ga", "N", "N", "N", "N", "N", "N", "N", "Ga", "Ga", "Ga", "Ga", "Ga", "Ga", "Ga", "N", "N", "N", "N", "N", "N", "N", "Ga", "Ga", "Ga", "Ga", "Ga", "Ga", "Ga", "N", "N", "N", "N", "N", "N", "N", "Ga", "Ga", "Ga", "Ga", "Ga", "Ga", "Ga", "N", "N", "N", "N", "N", "N", "N", "Ga", "Ga", "Ga", "Ga", "Ga", "Ga", "Ga", "N", "N", "N", "N", "N", "N", "N", "Ga", "Ga", "Ga", "Ga", "Ga", "Ga", "Ga", "N", "N", "N", "Ga", "Ga", "N", "N", "Ga", "N", "Ga", "Ga", "Ga", "Ga", "N", "N", "N", "N", "N", "Ti", "N", "Ti", "N", "Ti", "Ti", "Ti", "Ti", "N", "Ti", "Ti", "N", "N", "N", "Ti", "Ti", "Ti", "Ti", "N", "N", "Ti", "Ti", "Ti", "Ti", "N", "N", "Ti", "Ti", "Ti", "Ti", "N", "N", "Ti", "Ti", "Ti", "Ti", "N", "N", "Ti", "Ti", "Ti", "Ti", "N", "N", "Ti", "Ti", "Ti", "Ti", "N", "N", "Ti", "Ti", "Ti", "Ti", "N", "N", "Ti", "Ti"], "cartesian_positions_angstrom": [[-10.363, 1.016, -14.964], [-4.78, -0.434, -14.941], [-8.064, -1.605, -13.918], [-2.508, 2.453, -13.884], [-5.739, 1.483, -13.055], [-10.294, 1.19, -12.954], [-4.75, -0.248, -12.936], [-1.888, 4.688, -12.892], [-8.502, 2.291, -12.864], [-7.513, 0.61, -12.868], [-0.142, 0.084, -12.827], [-3.012, 0.734, -12.763], [-0.925, 2.955, -12.653], [-3.662, 3.629, -12.595], [-9.262, -0.393, -12.566], [-6.505, -1.106, -12.475], [-4.792, 2.764, -10.956], [-7.975, 2.806, -10.862], [-1.615, 2.764, -10.751], [-0.004, 0.018, -10.726], [-3.184, 0.045, -10.674], [-9.532, -0.039, -10.593], [-6.363, -0.082, -10.593], [-6.404, 1.813, -10.125], [-9.593, 1.838, -10.067], [-1.598, 4.648, -10.06], [-3.209, 1.862, -10.027], [-0.0, 1.815, -10.021], [-4.75, -0.878, -10.003], [-7.964, -0.948, -9.938], [-6.37, 1.851, -8.172], [-9.552, 1.85, -8.126], [-1.584, 4.605, -8.116], [-3.203, 1.858, -8.112], [-0.016, 1.845, -8.097], [-4.759, -0.937, -8.091], [-7.968, -0.939, -8.041], [-6.361, 0.007, -7.464], [-9.574, 0.007, -7.452], [-11.152, 2.761, -7.453], [-3.17, 0.004, -7.453], [-1.601, 2.776, -7.45], [-4.795, 2.758, -7.445], [-7.962, 2.741, -7.44], [-9.568, 0.002, -5.513], [-6.371, 0.006, -5.522], [-7.966, 2.752, -5.507], [-3.184, 0.005, -5.516], [-4.787, 2.759, -5.512], [0.004, -0.001, -5.514], [-1.598, 2.764, -5.513], [-0.0, 1.842, -4.863], [-7.968, -0.919, -4.869], [-9.564, 1.84, -4.858], [-4.78, -0.917, -4.864], [-6.375, 1.838, -4.854], [-1.591, 4.605, -4.861], [-3.188, 1.843, -4.86], [0.0, 1.841, -2.917], [-7.971, -0.92, -2.917], [-9.565, 1.841, -2.917], [-4.783, -0.92, -2.917], [-6.377, 1.841, -2.917], [-1.594, 4.602, -2.917], [-3.188, 1.841, -2.917], [-9.565, 0.0, -2.277], [-6.377, 0.0, -2.277], [-7.971, 2.761, -2.277], [-3.188, 0.0, -2.277], [-4.783, 2.761, -2.277], [0.0, 0.0, -2.277], [-1.594, 2.761, -2.277], [-9.565, 0.0, -0.32], [-6.377, 0.0, -0.32], [-7.971, 2.761, -0.32], [-3.188, 0.0, -0.32], [-4.783, 2.761, -0.32], [0.0, 0.0, -0.32], [-1.594, 2.761, -0.32], [0.0, 1.841, 0.32], [-7.971, -0.92, 0.32], [-9.565, 1.841, 0.32], [-4.783, -0.92, 0.32], [-6.377, 1.841, 0.32], [-1.594, 4.602, 0.32], [-3.188, 1.841, 0.32], [0.0, 1.841, 2.277], [-7.971, -0.92, 2.277], [-9.565, 1.841, 2.277], [-4.783, -0.92, 2.277], [-6.377, 1.841, 2.277], [-1.594, 4.602, 2.277], [-3.188, 1.841, 2.277], [-9.565, 0.0, 2.917], [-6.377, 0.0, 2.917], [-7.971, 2.761, 2.917], [-3.188, 0.0, 2.917], [-4.783, 2.761, 2.917], [0.0, 0.0, 2.917], [-1.594, 2.761, 2.917], [-9.569, 0.007, 4.871], [-6.383, 0.01, 4.884], [-7.949, 2.742, 4.912], [-3.195, 0.006, 4.9], [-4.791, 2.756, 4.912], [0.008, -0.011, 4.913], [-1.608, 2.762, 4.884], [-0.003, 1.858, 5.454], [-7.975, -0.921, 5.46], [-9.538, 1.829, 5.498], [-4.807, -0.919, 5.482], [-6.358, 1.822, 5.571], [-1.609, 4.596, 5.468], [-3.194, 1.852, 5.514], [-8.009, -0.916, 7.382], [-11.17, -0.91, 7.406], [-4.811, -0.897, 7.448], [-11.152, 2.779, 7.846], [-3.232, 0.007, 7.951], [-3.167, 1.851, 7.513], [-1.611, 4.608, 7.512], [-7.92, 2.828, 8.073], [-9.534, 1.828, 7.578], [-9.577, -0.061, 8.134], [-1.559, 2.758, 8.146], [-6.44, -0.121, 8.197], [-4.719, 2.831, 8.2], [-6.334, 1.795, 7.662], [-6.788, -1.207, 9.856], [-9.643, -0.598, 9.948], [-1.224, 2.808, 10.0], [-4.125, 3.402, 9.956], [-7.263, 2.736, 10.967], [-8.997, 1.717, 11.0], [-10.003, -2.104, 11.036], [-3.432, 0.286, 10.862], [-1.721, 1.285, 11.039], [-2.421, 4.044, 11.066], [-7.986, -0.04, 11.084], [-10.77, 0.703, 11.141], [-0.614, 5.213, 11.08], [-4.436, 1.982, 11.12], [-5.19, -0.71, 11.131], [-6.205, 1.083, 11.114], [-8.413, -1.673, 12.277], [-2.845, 2.423, 12.317], [-8.913, 1.959, 13.173], [-0.573, 5.339, 13.208], [-3.324, 0.538, 13.21], [-6.164, 1.184, 13.211], [-10.68, 0.867, 13.332], [-5.098, -0.525, 13.327], [-6.871, 3.945, 13.548], [-9.653, -0.821, 13.621], [-1.3, 2.574, 13.585], [-4.072, 3.308, 13.646], [-7.378, 2.197, 14.547], [-1.794, 0.81, 14.562], [-10.643, 1.067, 15.466], [-5.065, -0.316, 15.465], [-7.825, 0.426, 15.525], [-2.248, 4.563, 15.538], [-9.605, -0.652, 15.695], [-4.03, 3.486, 15.712], [-11.383, -1.73, 15.867], [-5.81, 2.414, 15.862], [-8.568, 3.16, 15.925], [-2.991, 1.773, 15.939], [-6.266, 0.654, 16.848], [-0.69, 4.792, 16.855], [-9.546, -0.47, 17.776], [-3.971, 3.672, 17.786], [-6.734, -1.104, 17.834], [-1.15, 3.024, 17.833], [-8.514, 3.345, 18.017], [-2.932, 1.96, 18.024], [-10.289, 2.258, 18.168], [-4.712, 0.885, 18.175], [-7.469, 1.639, 18.224], [-1.891, 0.246, 18.242], [-5.168, -0.889, 19.15], [-10.748, 0.472, 19.139], [-8.47, 3.524, 20.102], [-2.878, 2.162, 20.109], [-5.663, 2.899, 20.171], [-11.211, -1.282, 20.174], [-7.45, 1.836, 20.328], [-1.853, 0.435, 20.333], [-9.212, 0.719, 20.498], [-3.629, -0.664, 20.513]]}, "structure_relaxed_in_r2scan": {"lattice_angstrom": [[0.0, 5.523, 0.0], [-11.159, -2.761, 0.0], [4.159, -0.864, 35.416]], "species": ["Ti", "Ti", "N", "N", "Ti", "N", "N", "N", "Ti", "N", "Ti", "Ti", "Ti", "Ti", "Ti", "Ti", "N", "N", "N", "N", "N", "N", "N", "Ga", "Ga", "Ga", "Ga", "Ga", "Ga", "Ga", "N", "N", "N", "N", "N", "N", "N", "Ga", "Ga", "Ga", "Ga", "Ga", "Ga", "Ga", "N", "N", "N", "N", "N", "N", "N", "Ga", "Ga", "Ga", "Ga", "Ga", "Ga", "Ga", "N", "N", "N", "N", "N", "N", "N", "Ga", "Ga", "Ga", "Ga", "Ga", "Ga", "Ga", "N", "N", "N", "N", "N", "N", "N", "Ga", "Ga", "Ga", "Ga", "Ga", "Ga", "Ga", "N", "N", "N", "N", "N", "N", "N", "Ga", "Ga", "Ga", "Ga", "Ga", "Ga", "Ga", "N", "N", "N", "N", "N", "N", "N", "Ga", "Ga", "Ga", "Ga", "Ga", "Ga", "Ga", "N", "N", "N", "Ga", "Ga", "N", "N", "Ga", "N", "Ga", "Ga", "Ga", "Ga", "N", "N", "N", "N", "N", "Ti", "N", "Ti", "N", "Ti", "Ti", "Ti", "Ti", "N", "Ti", "Ti", "N", "N", "N", "Ti", "Ti", "Ti", "Ti", "N", "N", "Ti", "Ti", "Ti", "Ti", "N", "N", "Ti", "Ti", "Ti", "Ti", "N", "N", "Ti", "Ti", "Ti", "Ti", "N", "N", "Ti", "Ti", "Ti", "Ti", "N", "N", "Ti", "Ti", "Ti", "Ti", "N", "N", "Ti", "Ti", "Ti", "Ti", "N", "N", "Ti", "Ti"], "cartesian_positions_angstrom": [[-10.278, 1.141, -14.974], [-4.708, -0.312, -14.94], [-8.048, -1.486, -13.881], [-2.473, 2.568, -13.884], [-5.68, 1.597, -13.102], [-10.197, 1.305, -12.948], [-4.698, -0.124, -12.908], [-1.835, 4.768, -12.883], [-8.429, 2.393, -12.825], [-7.443, 0.714, -12.856], [-0.125, 0.151, -12.937], [-2.947, 0.845, -12.884], [-0.842, 3.031, -12.657], [-3.557, 3.785, -12.526], [-9.182, -0.262, -12.542], [-6.423, -0.984, -12.501], [-4.799, 2.782, -10.944], [-7.98, 2.808, -10.81], [-1.625, 2.77, -10.774], [0.004, 0.019, -10.703], [-3.187, -0.003, -10.68], [-9.531, -0.026, -10.57], [-6.373, -0.088, -10.561], [-6.398, 1.813, -10.139], [-9.596, 1.855, -10.067], [-1.578, 4.652, -10.074], [-3.217, 1.83, -10.078], [-0.004, 1.811, -10.06], [-4.759, -0.904, -9.998], [-7.966, -0.949, -9.928], [-6.372, 1.848, -8.154], [-9.554, 1.85, -8.1], [-1.585, 4.602, -8.103], [-3.204, 1.85, -8.124], [-0.02, 1.849, -8.096], [-4.764, -0.938, -8.065], [-7.975, -0.937, -8.015], [-6.365, 0.006, -7.468], [-9.584, 0.007, -7.458], [-11.156, 2.766, -7.465], [-3.171, 0.002, -7.466], [-1.605, 2.77, -7.468], [-4.791, 2.75, -7.454], [-7.962, 2.739, -7.44], [-9.571, 0.002, -5.504], [-6.372, 0.005, -5.513], [-7.966, 2.752, -5.495], [-3.184, 0.005, -5.512], [-4.786, 2.757, -5.506], [0.002, 0.001, -5.509], [-1.6, 2.763, -5.512], [-0.004, 1.842, -4.87], [-7.971, -0.92, -4.876], [-9.567, 1.84, -4.866], [-4.78, -0.919, -4.874], [-6.374, 1.837, -4.86], [-1.592, 4.603, -4.871], [-3.188, 1.841, -4.867], [0.0, 1.841, -2.917], [-7.971, -0.92, -2.917], [-9.565, 1.841, -2.917], [-4.783, -0.92, -2.917], [-6.377, 1.841, -2.917], [-1.594, 4.602, -2.917], [-3.188, 1.841, -2.917], [-9.565, 0.0, -2.277], [-6.377, 0.0, -2.277], [-7.971, 2.761, -2.277], [-3.188, 0.0, -2.277], [-4.783, 2.761, -2.277], [0.0, 0.0, -2.277], [-1.594, 2.761, -2.277], [-9.565, 0.0, -0.32], [-6.377, 0.0, -0.32], [-7.971, 2.761, -0.32], [-3.188, 0.0, -0.32], [-4.783, 2.761, -0.32], [0.0, 0.0, -0.32], [-1.594, 2.761, -0.32], [0.0, 1.841, 0.32], [-7.971, -0.92, 0.32], [-9.565, 1.841, 0.32], [-4.783, -0.92, 0.32], [-6.377, 1.841, 0.32], [-1.594, 4.602, 0.32], [-3.188, 1.841, 0.32], [0.0, 1.841, 2.277], [-7.971, -0.92, 2.277], [-9.565, 1.841, 2.277], [-4.783, -0.92, 2.277], [-6.377, 1.841, 2.277], [-1.594, 4.602, 2.277], [-3.188, 1.841, 2.277], [-9.565, 0.0, 2.917], [-6.377, 0.0, 2.917], [-7.971, 2.761, 2.917], [-3.188, 0.0, 2.917], [-4.783, 2.761, 2.917], [0.0, 0.0, 2.917], [-1.594, 2.761, 2.917], [-9.563, -0.007, 4.849], [-6.386, 0.004, 4.862], [-7.957, 2.73, 4.874], [-3.197, 0.015, 4.86], [-4.79, 2.767, 4.884], [-0.0, -0.016, 4.886], [-1.604, 2.774, 4.87], [0.0, 1.852, 5.453], [-7.969, -0.946, 5.488], [-9.539, 1.816, 5.512], [-4.794, -0.902, 5.502], [-6.362, 1.823, 5.579], [-1.633, 4.612, 5.501], [-3.197, 1.847, 5.521], [-8.001, -0.973, 7.387], [-11.164, -0.929, 7.392], [-4.789, -0.869, 7.432], [-11.166, 2.752, 7.827], [-3.266, 0.071, 8.192], [-3.157, 1.869, 7.464], [-1.654, 4.633, 7.504], [-7.945, 2.751, 8.27], [-9.576, 1.782, 7.5], [-9.554, -0.09, 8.11], [-1.558, 2.77, 8.095], [-6.441, -0.112, 8.142], [-4.715, 2.848, 8.128], [-6.312, 1.799, 7.569], [-6.697, -1.01, 9.918], [-9.585, -0.51, 9.97], [-1.187, 2.83, 9.962], [-4.155, 3.424, 9.923], [-7.262, 2.798, 10.838], [-8.99, 1.763, 11.123], [-9.988, -2.048, 11.04], [-3.366, 0.386, 10.231], [-1.735, 1.303, 10.933], [-2.392, 4.087, 10.976], [-7.95, 0.03, 11.082], [-10.735, 0.759, 11.166], [-0.593, 5.237, 11.037], [-4.384, 2.026, 11.066], [-5.125, -0.635, 11.074], [-6.166, 1.187, 11.12], [-8.35, -1.61, 12.252], [-2.79, 2.375, 12.255], [-8.911, 2.078, 13.239], [-0.636, 5.305, 13.18], [-3.344, 0.697, 13.414], [-6.152, 1.202, 13.18], [-10.628, 0.924, 13.34], [-5.028, -0.441, 13.319], [-6.758, 3.971, 13.49], [-9.517, -0.725, 13.63], [-1.187, 2.543, 13.504], [-3.892, 3.455, 13.592], [-7.266, 2.264, 14.525], [-1.679, 0.872, 14.573], [-10.622, 1.062, 15.456], [-5.045, -0.326, 15.466], [-7.761, 0.579, 15.595], [-2.18, 4.71, 15.629], [-9.485, -0.577, 15.692], [-3.896, 3.564, 15.69], [-11.204, -1.723, 15.804], [-5.609, 2.415, 15.771], [-8.339, 3.311, 15.921], [-2.761, 1.927, 15.96], [-6.117, 0.745, 16.844], [-0.531, 4.876, 16.862], [-9.456, -0.45, 17.772], [-3.883, 3.697, 17.783], [-6.6, -0.947, 17.898], [-1.025, 3.182, 17.912], [-8.32, 3.442, 18.012], [-2.756, 2.06, 18.037], [-10.057, 2.292, 18.1], [-4.483, 0.921, 18.105], [-7.194, 1.796, 18.233], [-1.631, 0.408, 18.25], [-4.962, -0.787, 19.153], [-10.529, 0.589, 19.148], [-8.294, 3.61, 20.093], [-2.716, 2.251, 20.117], [-5.467, 3.068, 20.223], [-11.008, -1.121, 20.189], [-7.218, 1.946, 20.337], [-1.62, 0.558, 20.323], [-8.947, 0.783, 20.473], [-3.362, -0.591, 20.48]]}}, {"contact_face": "(210)", "contact_strains_percent": [5.5, 0.1], "area_angstrom2": 70.4, "formula": "Ga63N96Ti50", "electron_barrier_eV": 1.73, "hole_barrier_eV": 1.42, "interface_energy_J_per_m2": 0.32, "rough_electron_barrier_at_the_opposite_face_eV": 1.34, "depth_of_the_deepest_atom_whose_bonding_differs_from_the_bulks_angstrom": 5.2, "k_mesh": [4, 2, 1], "largest_force_eV_per_angstrom": 0.119, "relaxation_settled": true, "thickest_mixed_layer_angstrom": 1.2, "contact_atoms": 76, "contact_atoms_over_3.6_angstrom_from_the_semiconductors": 36, "structure_from_the_learned_potential": {"lattice_angstrom": [[6.377, 0.0, 0.0], [0.0, 11.045, 0.0], [-0.54, 2.872, 35.241]], "species": ["N", "N", "Ti", "Ti", "Ti", "Ti", "N", "N", "N", "N", "N", "N", "Ti", "Ti", "Ti", "N", "N", "Ti", "Ti", "Ti", "Ti", "Ti", "N", "N", "N", "N", "N", "N", "Ga", "Ga", "Ga", "Ga", "Ga", "Ga", "Ga", "N", "N", "N", "N", "N", "N", "N", "N", "Ga", "Ga", "Ga", "Ga", "Ga", "Ga", "Ga", "Ga", "N", "N", "N", "N", "N", "N", "N", "N", "Ga", "Ga", "Ga", "Ga", "Ga", "Ga", "Ga", "Ga", "N", "N", "N", "N", "N", "N", "N", "N", "Ga", "Ga", "Ga", "Ga", "Ga", "Ga", "Ga", "Ga", "N", "N", "N", "N", "N", "N", "N", "N", "Ga", "Ga", "Ga", "Ga", "Ga", "Ga", "Ga", "Ga", "N", "N", "N", "N", "N", "N", "N", "N", "Ga", "Ga", "Ga", "Ga", "Ga", "Ga", "Ga", "Ga", "N", "N", "N", "N", "N", "N", "N", "N", "Ga", "Ga", "Ga", "Ga", "Ga", "Ga", "Ga", "Ga", "Ga", "Ga", "N", "N", "N", "N", "Ga", "Ga", "N", "N", "Ga", "Ga", "Ga", "Ga", "N", "N", "Ti", "Ti", "N", "N", "N", "N", "Ti", "Ti", "Ti", "Ti", "N", "N", "N", "N", "Ti", "Ti", "Ti", "Ti", "N", "N", "N", "N", "Ti", "Ti", "Ti", "Ti", "N", "N", "Ti", "Ti", "Ti", "Ti", "N", "N", "Ti", "Ti", "Ti", "Ti", "N", "N", "Ti", "Ti", "Ti", "Ti", "N", "N", "Ti", "Ti", "Ti", "Ti", "N", "N", "Ti", "Ti", "Ti", "Ti", "N", "N", "Ti", "Ti", "Ti", "Ti"], "cartesian_positions_angstrom": [[0.013, 6.608, -14.875], [3.189, 6.608, -14.875], [0.005, 2.432, -14.817], [3.2, 2.432, -14.817], [4.786, 8.044, -14.552], [1.598, 8.054, -14.53], [4.785, 9.989, -13.624], [1.597, 10.014, -13.563], [1.601, 4.931, -13.211], [4.79, 4.947, -13.218], [3.202, 2.147, -12.883], [0.005, 2.144, -12.883], [6.383, 6.235, -12.745], [3.2, 6.236, -12.745], [4.787, 0.594, -12.552], [4.788, 7.607, -12.577], [1.599, 7.623, -12.56], [1.594, 0.503, -12.317], [1.605, 3.225, -12.441], [4.794, 3.261, -12.418], [3.23, 9.101, -12.276], [6.337, 9.097, -12.278], [6.274, 0.078, -11.2], [3.298, 0.08, -11.202], [3.187, 5.652, -10.695], [0.015, 5.65, -10.696], [1.598, 2.812, -10.536], [4.787, 2.861, -10.519], [4.788, 9.898, -10.129], [3.203, 1.815, -10.03], [6.37, 1.817, -10.028], [3.047, 7.563, -9.99], [0.156, 7.563, -9.993], [1.601, 4.775, -9.97], [4.789, 4.818, -9.958], [4.785, 10.129, -8.215], [3.196, 1.805, -8.12], [6.374, 1.806, -8.12], [0.007, 7.37, -8.07], [3.186, 7.37, -8.067], [1.598, 4.622, -8.063], [4.786, 4.63, -8.055], [1.596, 10.105, -8.068], [3.146, 10.994, -7.503], [0.048, 10.994, -7.503], [1.597, 2.745, -7.478], [4.785, 2.749, -7.475], [4.785, 8.304, -7.458], [1.596, 8.351, -7.421], [0.005, 5.542, -7.412], [3.19, 5.542, -7.411], [-0.013, 0.0, -5.526], [3.204, 11.045, -5.526], [1.596, 2.757, -5.527], [6.378, 5.526, -5.484], [4.784, 2.764, -5.526], [3.19, 5.525, -5.484], [1.596, 8.274, -5.476], [4.784, 8.293, -5.517], [4.784, 10.137, -4.868], [1.596, 10.134, -4.886], [6.375, 1.831, -4.878], [4.784, 4.596, -4.862], [3.193, 1.831, -4.878], [1.596, 4.594, -4.862], [6.378, 7.372, -4.858], [3.19, 7.372, -4.858], [4.783, 10.125, -2.917], [1.594, 10.125, -2.917], [6.377, 1.841, -2.917], [4.783, 4.602, -2.917], [3.188, 1.841, -2.917], [1.594, 4.602, -2.917], [6.377, 7.363, -2.917], [3.188, 7.363, -2.917], [0.0, 0.0, -2.277], [3.188, 11.045, -2.277], [1.594, 2.761, -2.277], [6.377, 5.522, -2.277], [4.783, 2.761, -2.277], [3.188, 5.522, -2.277], [1.594, 8.284, -2.277], [4.783, 8.284, -2.277], [0.0, 0.0, -0.32], [3.188, 11.045, -0.32], [1.594, 2.761, -0.32], [6.377, 5.522, -0.32], [4.783, 2.761, -0.32], [3.188, 5.522, -0.32], [1.594, 8.284, -0.32], [4.783, 8.284, -0.32], [4.783, 10.125, 0.32], [1.594, 10.125, 0.32], [6.377, 1.841, 0.32], [4.783, 4.602, 0.32], [3.188, 1.841, 0.32], [1.594, 4.602, 0.32], [6.377, 7.363, 0.32], [3.188, 7.363, 0.32], [4.783, 10.125, 2.277], [1.594, 10.125, 2.277], [6.377, 1.841, 2.277], [4.783, 4.602, 2.277], [3.188, 1.841, 2.277], [1.594, 4.602, 2.277], [6.377, 7.363, 2.277], [3.188, 7.363, 2.277], [0.0, 0.0, 2.917], [3.188, 11.045, 2.917], [1.594, 2.761, 2.917], [6.377, 5.522, 2.917], [4.783, 2.761, 2.917], [3.188, 5.522, 2.917], [1.594, 8.284, 2.917], [4.783, 8.284, 2.917], [0.095, 0.017, 4.814], [3.283, 11.063, 4.815], [1.511, 2.748, 4.91], [6.463, 5.531, 4.855], [4.7, 2.748, 4.91], [3.274, 5.531, 4.855], [1.507, 8.241, 4.925], [4.696, 8.241, 4.925], [4.876, 10.102, 5.442], [1.688, 10.102, 5.442], [6.272, 1.82, 5.548], [4.88, 4.597, 5.554], [3.085, 1.821, 5.548], [1.692, 4.597, 5.553], [6.265, 7.316, 5.625], [3.077, 7.316, 5.625], [5.662, 10.575, 7.645], [2.474, 10.575, 7.645], [2.71, 1.592, 7.541], [5.898, 1.592, 7.541], [5.911, 7.099, 7.66], [2.723, 7.099, 7.659], [5.653, 5.002, 7.894], [2.465, 5.002, 7.894], [4.04, 9.878, 8.653], [0.852, 9.878, 8.653], [1.087, 2.312, 8.391], [4.275, 2.312, 8.391], [1.095, 7.829, 8.527], [4.283, 7.829, 8.527], [0.858, 4.208, 8.877], [4.046, 4.208, 8.876], [1.031, -0.183, 10.294], [4.219, -0.183, 10.294], [1.071, 1.725, 10.344], [4.259, 1.725, 10.344], [4.285, 7.623, 10.461], [1.096, 7.623, 10.461], [4.224, 3.85, 10.837], [1.036, 3.85, 10.837], [5.859, 8.456, 11.35], [2.67, 8.456, 11.35], [5.826, 10.502, 11.476], [2.638, 10.502, 11.476], [-0.543, 5.024, 11.551], [2.646, 5.024, 11.551], [2.644, 1.547, 11.938], [5.832, 1.547, 11.938], [1.069, 6.313, 12.118], [4.257, 6.313, 12.118], [4.236, 2.818, 12.651], [1.047, 2.819, 12.651], [1.069, 8.307, 12.882], [4.258, 8.307, 12.882], [1.063, 10.334, 13.113], [4.251, 10.333, 13.113], [5.833, 4.089, 13.461], [2.645, 4.089, 13.461], [-0.537, 0.576, 13.851], [2.652, 0.576, 13.851], [5.848, 7.884, 14.123], [2.66, 7.884, 14.123], [1.053, 1.852, 14.411], [4.242, 1.852, 14.412], [1.054, 3.862, 15.003], [4.243, 3.862, 15.003], [1.06, 5.78, 15.546], [4.248, 5.779, 15.547], [5.841, -0.242, 15.736], [2.65, -0.242, 15.736], [-0.534, 7.085, 16.006], [2.654, 7.085, 16.006], [5.838, 3.346, 16.262], [2.651, 3.346, 16.262], [1.06, 8.42, 16.513], [4.248, 8.42, 16.512], [1.057, 10.395, 17.071], [4.246, 10.394, 17.064], [1.06, 1.31, 17.8], [4.248, 1.309, 17.793], [5.843, 6.478, 17.955], [2.651, 6.478, 17.955], [-0.536, 2.646, 18.201], [2.655, 2.646, 18.201], [5.838, 9.933, 18.391], [2.657, 9.933, 18.391], [1.058, 4.046, 18.504], [4.246, 4.047, 18.505], [1.06, 5.991, 19.308], [4.248, 5.993, 19.302], [1.06, 8.013, 20.063], [4.248, 8.009, 20.054], [5.855, 2.278, 20.246], [2.638, 2.278, 20.246]]}, "structure_relaxed_in_r2scan": {"lattice_angstrom": [[6.377, 0.0, 0.0], [0.0, 11.045, 0.0], [-0.505, 2.813, 35.209]], "species": ["N", "N", "Ti", "Ti", "Ti", "Ti", "N", "N", "N", "N", "N", "N", "Ti", "Ti", "Ti", "N", "N", "Ti", "Ti", "Ti", "Ti", "Ti", "N", "N", "N", "N", "N", "N", "Ga", "Ga", "Ga", "Ga", "Ga", "Ga", "Ga", "N", "N", "N", "N", "N", "N", "N", "N", "Ga", "Ga", "Ga", "Ga", "Ga", "Ga", "Ga", "Ga", "N", "N", "N", "N", "N", "N", "N", "N", "Ga", "Ga", "Ga", "Ga", "Ga", "Ga", "Ga", "Ga", "N", "N", "N", "N", "N", "N", "N", "N", "Ga", "Ga", "Ga", "Ga", "Ga", "Ga", "Ga", "Ga", "N", "N", "N", "N", "N", "N", "N", "N", "Ga", "Ga", "Ga", "Ga", "Ga", "Ga", "Ga", "Ga", "N", "N", "N", "N", "N", "N", "N", "N", "Ga", "Ga", "Ga", "Ga", "Ga", "Ga", "Ga", "Ga", "N", "N", "N", "N", "N", "N", "N", "N", "Ga", "Ga", "Ga", "Ga", "Ga", "Ga", "Ga", "Ga", "Ga", "Ga", "N", "N", "N", "N", "Ga", "Ga", "N", "N", "Ga", "Ga", "Ga", "Ga", "N", "N", "Ti", "Ti", "N", "N", "N", "N", "Ti", "Ti", "Ti", "Ti", "N", "N", "N", "N", "Ti", "Ti", "Ti", "Ti", "N", "N", "N", "N", "Ti", "Ti", "Ti", "Ti", "N", "N", "Ti", "Ti", "Ti", "Ti", "N", "N", "Ti", "Ti", "Ti", "Ti", "N", "N", "Ti", "Ti", "Ti", "Ti", "N", "N", "Ti", "Ti", "Ti", "Ti", "N", "N", "Ti", "Ti", "Ti", "Ti", "N", "N", "Ti", "Ti", "Ti", "Ti"], "cartesian_positions_angstrom": [[0.006, 6.665, -14.819], [3.188, 6.665, -14.819], [0.018, 2.552, -14.833], [3.176, 2.552, -14.833], [4.786, 8.08, -14.49], [1.597, 8.097, -14.446], [4.785, 10.027, -13.641], [1.597, 10.037, -13.577], [1.597, 4.994, -13.172], [4.786, 4.983, -13.178], [3.194, 2.131, -12.942], [-0.001, 2.131, -12.942], [6.37, 6.262, -12.729], [3.201, 6.262, -12.729], [4.785, 0.643, -12.626], [4.786, 7.644, -12.523], [1.597, 7.682, -12.51], [1.597, 0.573, -12.429], [1.596, 3.271, -12.457], [4.785, 3.287, -12.415], [3.26, 9.141, -12.23], [6.31, 9.141, -12.23], [6.264, 0.067, -11.201], [3.306, 0.067, -11.201], [3.186, 5.634, -10.667], [0.006, 5.634, -10.667], [1.596, 2.784, -10.578], [4.785, 2.844, -10.546], [4.785, 9.947, -10.125], [3.199, 1.775, -10.044], [6.371, 1.775, -10.044], [3.122, 7.534, -10.018], [0.071, 7.534, -10.018], [1.596, 4.75, -9.966], [4.785, 4.78, -9.948], [4.784, 10.129, -8.198], [3.194, 1.803, -8.125], [6.374, 1.803, -8.125], [0.002, 7.363, -8.079], [3.188, 7.363, -8.079], [1.596, 4.606, -8.054], [4.784, 4.613, -8.04], [1.595, 10.113, -8.073], [3.146, 10.991, -7.498], [0.045, 10.991, -7.497], [1.596, 2.735, -7.478], [4.784, 2.738, -7.473], [4.784, 8.302, -7.456], [1.595, 8.349, -7.451], [0.004, 5.536, -7.414], [3.187, 5.536, -7.414], [-0.012, -0.002, -5.52], [3.202, 11.042, -5.52], [1.595, 2.752, -5.527], [6.378, 5.522, -5.483], [4.783, 2.757, -5.525], [3.189, 5.522, -5.483], [1.595, 8.272, -5.49], [4.783, 8.29, -5.515], [4.783, 10.135, -4.865], [1.595, 10.128, -4.886], [6.374, 1.827, -4.875], [4.783, 4.594, -4.862], [3.192, 1.827, -4.875], [1.595, 4.592, -4.862], [6.38, 7.369, -4.86], [3.186, 7.369, -4.86], [4.783, 10.125, -2.917], [1.594, 10.125, -2.917], [6.377, 1.841, -2.917], [4.783, 4.602, -2.917], [3.188, 1.841, -2.917], [1.594, 4.602, -2.917], [6.377, 7.363, -2.917], [3.188, 7.363, -2.917], [0.0, 0.0, -2.277], [3.188, 11.045, -2.277], [1.594, 2.761, -2.277], [6.377, 5.522, -2.277], [4.783, 2.761, -2.277], [3.188, 5.522, -2.277], [1.594, 8.284, -2.277], [4.783, 8.284, -2.277], [0.0, 0.0, -0.32], [3.188, 11.045, -0.32], [1.594, 2.761, -0.32], [6.377, 5.522, -0.32], [4.783, 2.761, -0.32], [3.188, 5.522, -0.32], [1.594, 8.284, -0.32], [4.783, 8.284, -0.32], [4.783, 10.125, 0.32], [1.594, 10.125, 0.32], [6.377, 1.841, 0.32], [4.783, 4.602, 0.32], [3.188, 1.841, 0.32], [1.594, 4.602, 0.32], [6.377, 7.363, 0.32], [3.188, 7.363, 0.32], [4.783, 10.125, 2.277], [1.594, 10.125, 2.277], [6.377, 1.841, 2.277], [4.783, 4.602, 2.277], [3.188, 1.841, 2.277], [1.594, 4.602, 2.277], [6.377, 7.363, 2.277], [3.188, 7.363, 2.277], [0.0, 0.0, 2.917], [3.188, 11.045, 2.917], [1.594, 2.761, 2.917], [6.377, 5.522, 2.917], [4.783, 2.761, 2.917], [3.188, 5.522, 2.917], [1.594, 8.284, 2.917], [4.783, 8.284, 2.917], [0.076, 0.005, 4.817], [3.264, 11.05, 4.817], [1.505, 2.74, 4.906], [6.447, 5.521, 4.85], [4.693, 2.74, 4.906], [3.258, 5.521, 4.85], [1.504, 8.233, 4.918], [4.693, 8.233, 4.918], [4.854, 10.088, 5.46], [1.666, 10.088, 5.46], [6.264, 1.807, 5.537], [4.86, 4.591, 5.554], [3.076, 1.807, 5.537], [1.672, 4.591, 5.554], [6.26, 7.305, 5.608], [3.072, 7.305, 5.608], [5.674, 10.59, 7.66], [2.486, 10.59, 7.66], [2.717, 1.574, 7.546], [5.906, 1.574, 7.546], [5.928, 7.1, 7.657], [2.739, 7.1, 7.657], [5.65, 5.016, 7.882], [2.461, 5.016, 7.882], [4.037, 9.905, 8.697], [0.848, 9.905, 8.697], [1.098, 2.313, 8.374], [4.286, 2.313, 8.374], [1.117, 7.832, 8.512], [4.305, 7.832, 8.511], [0.832, 4.213, 8.883], [4.02, 4.214, 8.883], [1.084, -0.164, 10.308], [4.272, -0.164, 10.308], [1.114, 1.76, 10.35], [4.302, 1.76, 10.349], [4.336, 7.612, 10.456], [1.147, 7.611, 10.457], [4.278, 3.859, 10.799], [1.09, 3.862, 10.801], [5.913, 8.494, 11.36], [2.722, 8.494, 11.36], [5.882, 10.508, 11.488], [2.693, 10.508, 11.488], [-0.494, 5.068, 11.536], [2.697, 5.067, 11.537], [2.694, 1.606, 11.898], [5.883, 1.606, 11.898], [1.112, 6.325, 12.059], [4.301, 6.325, 12.053], [4.283, 2.866, 12.642], [1.095, 2.867, 12.64], [1.108, 8.312, 12.863], [4.296, 8.309, 12.864], [1.099, 10.34, 13.123], [4.287, 10.34, 13.124], [5.882, 4.168, 13.484], [2.687, 4.168, 13.484], [-0.499, 0.637, 13.837], [2.69, 0.637, 13.837], [5.883, 7.909, 14.089], [2.694, 7.909, 14.089], [1.093, 1.898, 14.362], [4.282, 1.9, 14.362], [1.095, 3.899, 14.976], [4.283, 3.902, 14.976], [1.096, 5.829, 15.529], [4.285, 5.827, 15.532], [5.879, -0.167, 15.73], [2.688, -0.167, 15.73], [-0.498, 7.161, 15.984], [2.691, 7.16, 15.984], [5.876, 3.396, 16.234], [2.687, 3.397, 16.234], [1.096, 8.523, 16.48], [4.284, 8.522, 16.473], [1.094, 10.484, 17.074], [4.282, 10.481, 17.068], [1.093, 1.381, 17.784], [4.281, 1.381, 17.784], [5.877, 6.554, 17.936], [2.686, 6.554, 17.936], [-0.504, 2.71, 18.166], [2.689, 2.71, 18.166], [5.871, 10.01, 18.402], [2.691, 10.01, 18.402], [1.093, 4.085, 18.479], [4.281, 4.086, 18.499], [1.092, 6.05, 19.226], [4.281, 6.053, 19.252], [1.092, 8.041, 20.07], [4.281, 8.042, 20.056], [5.885, 2.275, 20.224], [2.676, 2.275, 20.224]]}}], "notes_on_the_results": {"notes": ["the search could add or remove atoms at the chemical potentials given, as if from a reservoir, and the interface energy includes what that gained; had the two crystals been their only source, with pure elements left over, the same cells would give 0.93 J/m², or less if those elements reacted in turn"]}, "run_times": ["structure search with the learned potential PET-MAD, 3 runs (164 to 209 atoms): 962 to 1,312 s each on 16 vCPUs (AMD EPYC, Intel Xeon).", "r²SCAN relaxation in our DFT code, 2 runs (190 to 209 atoms): 510 to 1,102 s each on 16 vCPUs (AMD EPYC).", "r²SCAN single point in our DFT code (190 atoms): 1,647 s on 16 vCPUs (AMD EPYC).", "r²SCAN single point in our DFT code (209 atoms): 150 s on 16 vCPUs (AMD EPYC)."]}